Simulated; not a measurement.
{"subject": "Diffusion of one W adatom on Cu(111) with Mn in a quarter of its top layer", "series": ["Adatoms on Cu(111) with Mn in a quarter of its top layer, in which the adatom changes", "W adatoms on Cu(111), with a solute in a quarter of its top layer, in which the solute changes"], "substrate": "The cell has Cu₆₀Mn₄ and one adatom, in 10.08 × 10.08 Å at 60°, and is 21.7 Å high. It was cut from the fcc crystal (a = 3.564 Å in PBEsol), with close-packed rows along x, and its lowest 32 atoms are held. The added element's arrangement is a chosen model, p(2×2), and wasn't compared with others, such as mixed, clustered or misfitted ones. In PBEsol the slab's moments of over 0.3 μB are all parallel. The clean slab was relaxed in each semilocal method, also from one random shake, which found nothing lower by over 0.02 eV. No other reconstruction was tried, whatever the real face does.", "method": {"PBEsol": "Plane-wave PAW in the DFT code, with a cutoff of 420 eV (the middle of a smooth one), 3 × 3 k-points centred on Γ, Gaussian smearing of 0.15 eV extrapolated to zero, and a dipole correction. Spin is collinear, with a free moment. Each site and saddle is converged to 0.03 eV/Å on DFT's own forces, and each saddle's DFT curvature along its path is negative or nearly zero, unless a doubt says otherwise. Forces had an SCF tolerance of 1e-6 eV an atom, which is looser than the default. Each energy had the default, and the program's search for lower electronic states. In a magnetic slab that search keeps the order of the slab's moments.", "r²SCAN+rVV10": "Converged in the same way at its own lattice constant (-0.1%), with a cutoff of 510 eV. PBEsol's points didn't give its barriers, so it had a search of its own, from those paths.", "RPBE": "Converged in the same way at its own lattice constant (+3.1%), with a cutoff of 420 eV. Its points began at PBEsol's, and it had no search of its own for other sites or paths.", "search": "The learned potential PET-OMat-S v1.0.0, corrected to this case's 37 PBEsol points, proposed the structures. From 10 unlike places it found 1 site and traced 3 paths between sites, and 3 exchanges with one surface atom, of which DFT followed the lowest if it came within about 0.6 eV of the hops. Every energy here is DFT's, but which sites a saddle joins, and the stability of each point in other directions, rest on that corrected potential.", "left_out": "The energies have no zero-point or thermal part, and no spin–orbit coupling. The cell is neutral, and the surface has no defects but those named."}, "known_errors": ["No measurement on a strained, capped, alloyed or partly covered metal was compared. Against 87 measured barriers on flat faces, mostly of metals, r²SCAN+rVV10's median error is 26% (0.08 eV), more often too high than too low, which misses our mark of 20%. Between cases that share an adatom or a substrate and differ by over 0.1 eV, it has the right order in 169 of 186 pairs, with a mean error of 47% of the mean difference. The measurements have errors too, and those of different laboratories sometimes differ severalfold. On the 67 that all three have, the median errors are 25% in r²SCAN+rVV10, 26% in PBEsol and 19% in RPBE.", "Against 26 measured adsorption energies of metal atoms, nearly all on metals, r²SCAN+rVV10's median error is 26% (0.53 eV; always guessing the measured median gives 15%), and it binds too strongly in 21. That misses our mark of 10%.", "A harder search from other starts, begun on another potential, was made for 24 random cases of this sort. It changed none of 31 barriers by over 0.03 eV, and 2 more had a value in only one of the searches. Rearranged structures are only met by chance, and it met one over 0.1 eV below the usual search's lowest in 1 of those cases. In one its lowest site was 1.6 eV (20%) higher.", "In 15 random cases on flat metals, two more layers with a finer k-mesh and more vacuum changed barriers by a mean of 0.01 eV (2% of their mean size) and at most 0.03 eV, and adsorption energies by a mean of 0.04 eV (1% or less of their mean size) and at most 0.14 eV. In 1 case the larger cell gave no barrier. In one more the two cells' lowest sites were unlike structures, 2.8 eV apart.", "In 11 random cases on flat metals, a wider cell changed barriers by a mean of 0.01 eV (3% of their mean size) and at most 0.07 eV, and adsorption energies by a mean of 0.04 eV (1% of their mean size) and at most 0.11 eV. In one more the two cells' lowest sites were unlike structures, 1.1 eV apart."], "meanings": "An adsorption energy is from the clean slab and the free atom, and is negative where the atom binds. A barrier for hopping is the highest saddle on the lowest route that was found from the adatom's lowest site to a copy of it, less that site's energy. A structure counts as rearranged, and not as a site, if an atom of the slab has left its place, or if the adatom lies over 2 Å below where it would touch the slab from above (by covalent radii). In an exchange the adatom takes a surface atom's place, and that atom becomes the adatom. Its barrier also counts from the lowest site.", "doubts": ["Some of these results are doubtful; see the notes after them."], "energies_eV": {"barrier for exchange with a surface atom": {"PBEsol": 1.456, "RPBE": 1.099}, "adsorption energy": {"PBEsol": -5.386, "r²SCAN+rVV10": -3.789, "RPBE": -3.791}, "energy after an exchange, from the adatom's lowest site": {"PBEsol": -1.259}}, "agreement_between_methods": ["The barrier for hopping spans 1.109 eV among these 3 methods, or 146% of their mean size.", "The adsorption energy spans 1.597 eV among these 3 methods, or 37% of their mean size.", "Of the easiest hop and exchange, the easiest hop is lower in PBEsol and RPBE.", "They agree on the sign of each energy that more than one of them gives."], "rates_per_second": {"about": "At 25, 100, 250 and 400 °C, for crossing one copy of that saddle from the site that its barrier counts from, by transition-state theory with no tunnelling or recrossing. Every method takes PBEsol's prefactors, which treat the adatom alone, on a held slab, as a quantum harmonic oscillator. The prefactors haven't been checked against measurements, and an error of 0.1 eV in a barrier changes a rate 49-fold at 25 °C and 5.6-fold at 400 °C.", "exchange with a surface atom": {"prefactor": "2.0e12, 2.0e12, 2.0e12, 2.0e12 (assumed to be that for hopping in the easiest direction, so these rates may be tenfold off or more)", "PBEsol": "4.9e-13, 4.3e-8, 1.8e-2, 2.5e1", "RPBE": "5.3e-7, 2.8e-3, 5.1e1, 1.2e4", "fastest_over_slowest": "1.1e6, 6.6e4, 2.7e3, 4.7e2"}}, "routes_in_PBEsol": {"barrier for exchange with a surface atom": "On the corrected potential the Cu atom that is pushed out ends 2.3 Å from where the adatom was."}, "sites_and_saddles_in_PBEsol": {"lowest site": {"place": "0.7 Å from the site atop an atom", "nearest_neighbours_A": "1 Mn at 1.97", "height_over_the_clean_slab's_outermost_atom_A": 1.47, "most_displaced_atom_of_the_slab": "Mn, by 0.36 Å", "adatom's_Bader_charge_e": 0.27, "adatom's_Hirshfeld_moment_muB_along_the_top_layer's": 0.78, "change_in_the_work_function_eV": -0.55, "atoms_around_the_adatom_A": "W 0.00 0.00 0.00; Mn -0.02 -0.79 -1.80; Cu 1.24 1.53 -1.53; Cu -1.27 1.53 -1.53; Cu 2.46 -0.66 -1.47; Cu -2.49 -0.66 -1.48; Cu 1.26 -2.86 -1.56; Cu -1.29 -2.86 -1.56; Cu -0.02 0.80 -3.68; Cu -0.02 3.71 -1.58; Cu 1.30 -1.41 -3.69; Cu -1.33 -1.42 -3.69"}, "saddle of the hop": {"energy_over_the_lowest_site_eV": 1.292, "place": "0.6 Å from an hcp hollow (above an atom of the second layer)", "nearest_neighbours_A": "1 Cu at 2.32, 2 Cu at 2.49, 2 Mn at 2.80", "height_over_the_clean_slab's_outermost_atom_A": 1.56, "most_displaced_atom_of_the_slab": "Cu, by 0.42 Å", "adatom's_Bader_charge_e": 0.16, "adatom's_Hirshfeld_moment_muB_along_the_top_layer's": 2.2, "change_in_the_work_function_eV": -0.59, "adatom's_rough_share_of_the_motion_along_the_path": 0.69, "atoms_around_the_adatom_A": "W 0.00 0.00 0.00; Cu -1.02 0.59 -2.00; Cu 0.57 -1.78 -1.64; Cu 1.83 0.39 -1.64; Mn 0.46 2.44 -1.28; Mn -1.88 -1.62 -1.28; Cu 0.48 -0.28 -3.74; Cu -2.06 2.70 -1.66; Cu -3.37 0.44 -1.66; Mn 3.07 -1.77 -1.54"}, "saddle of the exchange": {"energy_over_the_lowest_site_eV": 1.456, "nearest_neighbours_A": "1 Mn at 1.99", "height_over_the_clean_slab's_outermost_atom_A": 1.36, "most_displaced_atom_of_the_slab": "Cu, by 2.04 Å, with its neighbours 1 Cu at 2.28, 1 W at 2.44, 1 Cu at 2.55, 1 Mn at 2.56 Å", "adatom's_Bader_charge_e": 0.36, "adatom's_Hirshfeld_moment_muB_along_the_top_layer's": -1.13, "change_in_the_work_function_eV": -0.47, "adatom's_rough_share_of_the_motion_along_the_path": 0.43, "atoms_around_the_adatom_A": "W 0.00 0.00 0.00; Mn 0.31 1.17 -1.58; Cu -2.21 -1.04 0.15; Cu 1.60 -1.07 -1.51; Cu -2.18 1.02 -1.36; Cu 2.78 1.16 -1.45; Cu 0.29 -3.16 -1.43; Cu -1.00 0.43 -3.54; Cu -0.97 3.29 -1.46; Cu 0.24 -1.72 -3.49; Cu 1.55 0.42 -3.57; Cu 1.55 3.35 -1.47; Mn -2.21 -3.11 -1.36; Cu -3.65 -1.05 -1.61"}, "end of the exchange": {"energy_over_the_lowest_site_eV": -1.259, "nearest_neighbours_A": "1 Cu at 2.43, 2 Mn at 2.45, 2 Cu at 2.56, 3 Cu at 2.57, 2 Cu at 2.62", "height_over_the_clean_slab's_outermost_atom_A": -0.07, "most_displaced_atom_of_the_slab": "Cu, by 2.47 Å, with its neighbours 2 Cu at 2.40, 1 W at 2.43 Å", "place": "in the place of the atom that it pushed out", "adatom's_Bader_charge_e": 0.32, "adatom's_Hirshfeld_moment_muB_along_the_top_layer's": -0.68, "change_in_the_work_function_eV": -0.26, "atoms_around_the_adatom_A": "W 0.00 0.00 0.00; Cu -1.36 0.79 1.86; Mn 1.20 2.13 0.12; Mn -1.25 -2.11 0.11; Cu 2.56 -0.01 -0.01; Cu 1.29 -2.21 -0.01; Cu 1.27 -0.73 -2.11; Cu -0.02 1.48 -2.10; Cu -1.29 -0.72 -2.10; Cu -2.62 0.00 -0.03; Cu -1.31 2.27 -0.03; Cu 2.50 1.46 -2.08; Cu -0.01 -2.89 -2.08; Cu -2.54 1.47 -2.08"}}, "in_the_other_searches": {"r²SCAN+rVV10": {"lowest site": {"place": "0.4 Å from a bridge", "nearest_neighbours_A": "1 Mn at 2.12, 1 Cu at 2.47", "size_of_the_adatom's_moment_muB": 2.61}, "saddle of the easiest hop": {"place": "0.3 Å from an hcp hollow (above an atom of the second layer)", "nearest_neighbours_A": "1 Cu at 2.42, 2 Cu at 2.54, 1 Mn at 2.97", "size_of_the_adatom's_moment_muB": 3.26}}}, "clean_surface": {"work_function_eV": {"PBEsol": 4.82, "r²SCAN+rVV10": 4.67, "RPBE": 4.46}, "top_layer's_d_band_centre_from_the_Fermi_level_eV": {"PBEsol": {"Cu": -2.75, "Mn": -0.84}}, "largest_Hirshfeld_moment_of_an_atom_muB": {"PBEsol": 3.82, "r²SCAN+rVV10": 4.22, "RPBE": 4.04}}, "free_atom": {"moment_muB": {"PBEsol": 6.0, "r²SCAN+rVV10": 6.0, "RPBE": 6.0}, "note": "Each is that method's lowest state, while the real atom has 4 unpaired electrons (by ASE's table)."}, "notes_on_the_results": {"doubts": ["The search in r²SCAN+rVV10 ended with a site or path that DFT hadn't converged and that might change a barrier.", "The separate search in r²SCAN+rVV10 gave a lower barrier for hopping in the easiest direction. Its saddle isn't quite PBEsol's, so the difference may be a missed path's, and not the functional's.", "The methods give the adatom unlike spins at its lowest site, with 0.8 μB in PBEsol, 2.6 μB in r²SCAN+rVV10 and 1.6 μB in RPBE."]}, "run_times": ["r²SCAN+rVV10 relaxation of a bulk metal in the DFT code (1 atoms): 8 s on 8 vCPUs (AMD EPYC).", "r²SCAN+rVV10 relaxation of a clean slab (64 atoms): 544 s on 16 vCPUs (AMD EPYC).", "PBEsol relaxation of a bulk metal in the DFT code (1 atoms): 7 s on 8 vCPUs (AMD EPYC).", "PBEsol relaxation of a clean slab, 2 runs (64 atoms): 39 to 320 s each on 16 vCPUs (AMD EPYC).", "search for sites and paths on the learned potential PET-OMat-S v1.0.0 (65 atoms): 242 s on 8 vCPUs (AMD EPYC).", "PBEsol single points that steer the search in the DFT code, 13 runs (65 atoms): 168 to 912 s each on 16 vCPUs (AMD EPYC, AMD EPYC 9755, Intel Xeon, Intel Xeon 6975P-C).", "search for sites and paths on the learned potential PET-OMat-S v1.0.0, corrected to the DFT points so far, 12 runs (65 atoms): 178 to 602 s each on 8 vCPUs (AMD EPYC).", "PBEsol points that settle a minimum, and its search for lower states, in the DFT code, 2 runs (65 atoms): 979 to 1,912 s each on 16 vCPUs (Intel Xeon 6975P-C).", "PBEsol points that settle a saddle, and its search for lower states, in the DFT code, 2 runs (65 atoms): 1,180 to 1,451 s each on 16 vCPUs (AMD EPYC, Intel Xeon).", "PBEsol single point of a clean slab, with the search for lower states, in the DFT code (64 atoms): 311 s on 16 vCPUs (AMD EPYC).", "PBEsol states of a free atom in the DFT code (1 atoms): 13 s on 8 vCPUs (AMD EPYC).", "PBEsol single points for the adatom's vibrations in the DFT code, 2 runs (65 atoms): 252 to 338 s each on 16 vCPUs (AMD EPYC).", "r²SCAN+rVV10 single point of a clean slab, with the search for lower states, in the DFT code (64 atoms): 504 s on 16 vCPUs (AMD EPYC).", "r²SCAN+rVV10 states of a free atom in the DFT code (1 atoms): 32 s on 8 vCPUs (AMD EPYC).", "r²SCAN+rVV10 points that settle a minimum, and its search for lower states, in the DFT code, 4 runs (65 atoms): 1,381 to 4,621 s each on 16 vCPUs (Intel Xeon, Intel Xeon 6975P-C).", "r²SCAN+rVV10 points that settle a saddle, and its search for lower states, in the DFT code, 11 runs (65 atoms): 1,326 to 10,721 s each on 16 vCPUs (AMD EPYC, Intel Xeon, Intel Xeon 6975P-C).", "r²SCAN+rVV10 single points that steer the search in the DFT code, 8 runs (65 atoms): 263 to 617 s each on 16 vCPUs (AMD EPYC, Intel Xeon, Intel Xeon 6975P-C).", "RPBE relaxation of a bulk metal in the DFT code (1 atoms): 6 s on 8 vCPUs (AMD EPYC).", "RPBE relaxation of a clean slab, 2 runs (64 atoms): 53 to 286 s each on 16 vCPUs (AMD EPYC).", "RPBE single point of a clean slab, with the search for lower states, in the DFT code (64 atoms): 270 s on 16 vCPUs (AMD EPYC).", "RPBE states of a free atom in the DFT code (1 atoms): 13 s on 8 vCPUs (AMD EPYC).", "RPBE points that settle a minimum, and its search for lower states, in the DFT code (65 atoms): 2,345 s on 16 vCPUs (Intel Xeon 6975P-C).", "RPBE points that settle a saddle, and its search for lower states, in the DFT code, 2 runs (65 atoms): 530 to 1,839 s each on 16 vCPUs (AMD EPYC, Intel Xeon 6975P-C)."]}